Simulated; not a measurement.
{"material": "amorphous SiO₂/largely crystalline HfO₂ with an oxide layer of 50% Po and 50% Zr", "family": "dipole layers between amorphous silica and largely crystalline hafnia", "design": {"dopant": "Zr", "codopant": "Po", "share": 50}, "added_cations_1e14_per_cm2": {"Po": 3.63, "Zr": 3.63}, "method": "Learned potentials made this structure. NEP89 quenched the two films, and PET-MAD relaxed them, and then, with every mass set to 25 u, melted the middle of the stack at 5000 K, held it at 3200 K for 4.5 ps, cooled it to 1400 K in 9 ps and then to 100 K, and relaxed it. r²SCAN at 500 eV (PAW, Γ point, dipole correction) then relaxed it for up to 12 steps, towards 0.12 eV/Å. Atoms tagged 0 stayed where the potentials put them, and those tagged 2 moved as one body. The undoped stacks' and crystalline oxides' values were calculated beforehand in the DFT code, with the same PAW files. A threshold shift is the vacuum step of a blank, which is the same stack with a layer of HfO₂, less this stack's.", "check_against_measurements": "This method missed its check: for six elements, differences between mean shifts were 0.32 V off, where 0.25 was allowed and predicting no change gives 0.44. That supports a large change's direction, and not its size. The other quantities are unchecked. No measured shift was compared for Po. No measured shift was compared for Zr.", "limits": "There is no silicon channel, gate metal or fixed charge, and the layer was put at the interface by hand. The potentials have no explicit long-range electrostatics. PET-MAD's energies favour large dipoles more than r²SCAN's do, so it probably exaggerates differences between layers. The slab's free faces can set its gap. The melt's height is fixed by an assumed volume for each oxide, which the added thickness mostly repeats.", "note": "This is one small glass. Its step scatters from glass to glass by 0.6 to 1.2 V, depending on the layer, so only the mean of many is a prediction. A state's shares are as the DFT code divides it among the atoms, and another division would give other shares.", "zero_of_the_shifts": "The blank only adds HfO₂ to HfO₂, which should shift nothing, yet its vacuum step lies 0.26 ± 0.05 V from that of the stack with no layer, for an unknown cause. So the zero of these shifts is unsure by about that much, and those from the blank were mostly more negative than the measured ones.", "threshold_shift_of_all_cells_V": {"mean": -0.656, "standard_error": 0.065, "cells": 125, "mean_from_the_stack_with_no_layer": -0.385}, "r2SCAN": {"vacuum_step_hafnia_less_silica_eV": -0.052, "slab_gap_eV": 3.186, "highest_filled_state_shares": {"O": 0.95, "Si": 0.0, "Hf": 0.05, "Po": 0.0, "Zr": 0.0}, "lowest_empty_state_shares": {"O": 0.48, "Si": 0.02, "Hf": 0.01, "Po": 0.43, "Zr": 0.06}, "threshold_shift_V": -1.536, "largest_force_left_eV_per_angstrom": 0.094, "dopants": {"Po": {"effective_coordination_number": 4.07, "oxygen_bond_angstrom": 2.105, "share_of_its_oxygens_on_Si": 0.35, "share_of_its_oxygens_on_Hf": 0.53}, "Zr": {"effective_coordination_number": 5.24, "oxygen_bond_angstrom": 2.087, "share_of_its_oxygens_on_Si": 0.28, "share_of_its_oxygens_on_Hf": 0.67}}, "Si_O_Si_bridges": 41, "oxygens_on_one_Si": 14, "O_O_bonds": 0}, "structure_from_the_learned_potentials": {"cell_angstrom": [10.5, 10.5, 29.0], "elements": "O Si O O Si O O O O O O O Si Si O O Si Si O O Si O O O O O O Si Si O Si Si O Si Si Si O Si O O O Si Si O O O O O Si Si O O Si Si O O O O O O Si O O O O Si O O O O Si O O O O Hf O O Hf O O O O O O O Hf O O O O O O Hf O O O O Hf O O O Hf Hf O O Hf Hf O O O O O O O O Hf O Hf O Hf Hf O Hf O Hf O Hf O Hf Hf O Hf O O Hf O Hf Hf O O Hf O Hf O O O O Po Po Zr Zr O O O O O Zr O O O O Zr O Po O O Po", "tags": "111010100010011100000100100111111011000101011111000100100001010010110010122222112211112221212122112212111122211111121222122221212111212122211211111111111111111111111111", "positions_angstrom": [[2.113, 3.23, 9.97], [4.878, 4.587, 11.649], [0.5, 3.816, 12.164], [10.174, 3.996, 5.093], [9.082, 1.17, 10.643], [6.128, 1.006, 5.571], [6.088, 9.231, 12.244], [4.032, 7.667, 8.194], [0.287, 7.834, 7.409], [8.171, 8.088, 7.759], [4.254, 9.026, 10.381], [9.475, 1.37, 5.484], [5.433, 10.312, 6.465], [2.937, 4.484, 9.327], [6.215, 7.432, 14.246], [0.104, 1.766, 10.41], [9.619, 8.668, 8.159], [2.504, 10.096, 6.727], [2.319, 4.42, 5.472], [2.261, 8.677, 5.925], [0.765, 8.012, 5.865], [7.467, 7.023, 9.962], [1.303, 0.606, 6.354], [10.314, 9.224, 5.254], [8.272, 7.798, 12.276], [5.412, 8.695, 6.148], [7.575, 3.194, 5.395], [0.238, 4.178, 19.281], [4.495, 9.304, 11.97], [8.247, 2.253, 11.514], [7.094, 8.432, 13.257], [1.371, 6.689, 10.72], [10.128, 4.152, 9.694], [4.936, 7.294, 6.89], [6.64, 2.446, 11.445], [0.627, 3.314, 10.635], [6.409, 2.52, 7.697], [6.594, 1.3, 8.759], [6.242, 6.45, 7.337], [6.384, 4.019, 11.408], [8.523, 5.543, 8.317], [8.819, 7.536, 10.765], [10.264, 0.127, 6.138], [8.14, 0.966, 9.32], [1.961, 6.327, 12.159], [9.32, 0.509, 15.269], [5.894, 1.718, 10.167], [4.08, 3.514, 12.579], [9.132, 2.937, 5.802], [0.816, 5.0, 5.725], [6.099, 10.469, 7.948], [1.886, 8.128, 10.108], [6.217, 2.586, 6.072], [9.75, 4.507, 8.191], [4.27, 4.722, 10.166], [9.269, 3.171, 7.406], [0.504, 5.069, 7.323], [4.152, 6.164, 6.014], [0.719, 6.55, 5.161], [5.04, 6.052, 12.263], [3.755, 4.588, 6.244], [3.715, 8.355, 13.045], [2.544, 9.824, 8.319], [3.454, 4.271, 7.808], [9.529, 8.678, 9.783], [7.463, 6.754, 8.33], [1.913, 5.725, 9.529], [1.033, 5.445, 19.842], [3.888, 0.28, 6.324], [4.923, 3.544, 5.746], [3.193, 8.625, 9.235], [9.679, 10.195, 7.601], [6.149, 1.786, 12.832], [2.707, 2.462, 21.887], [10.481, 2.453, 22.082], [4.111, 7.703, 22.377], [2.739, 0.705, 23.838], [7.991, 0.705, 23.838], [9.017, 3.74, 16.527], [3.812, 0.72, 20.259], [10.475, 5.95, 22.086], [7.985, 4.204, 23.852], [3.163, 4.971, 17.831], [1.737, 1.512, 13.237], [9.306, 4.235, 20.13], [3.858, 4.317, 20.192], [9.358, 4.2, 22.377], [2.735, 4.202, 23.847], [0.3, 0.698, 23.896], [0.982, 2.757, 19.581], [2.699, 5.948, 21.89], [5.963, 6.36, 18.817], [7.948, 5.948, 21.892], [7.806, 5.794, 19.563], [7.958, 2.464, 21.891], [10.482, 9.448, 22.078], [6.657, 0.745, 19.688], [2.791, 0.035, 15.448], [1.449, 2.453, 23.469], [7.988, 7.701, 23.842], [3.864, 7.692, 20.335], [5.547, 7.708, 23.907], [6.062, 7.449, 16.966], [3.077, 2.473, 19.66], [6.661, 4.012, 19.648], [3.409, 2.673, 15.406], [4.111, 4.204, 22.376], [6.7, 2.456, 23.474], [5.228, 9.453, 22.085], [7.914, 7.756, 16.441], [9.012, 9.832, 18.019], [0.492, 7.938, 15.918], [8.563, 7.627, 20.058], [0.3, 4.37, 17.656], [7.776, 9.462, 14.294], [0.297, 7.701, 23.902], [5.251, 4.562, 18.112], [5.551, 0.704, 23.899], [9.363, 7.699, 22.374], [5.544, 4.204, 23.906], [7.721, 9.51, 19.555], [4.117, 0.706, 22.373], [2.736, 7.701, 23.844], [6.695, 5.953, 23.477], [5.232, 2.457, 22.084], [7.75, 2.298, 19.779], [5.224, 5.956, 22.091], [2.912, 9.415, 19.745], [2.706, 9.452, 21.889], [2.814, 6.106, 19.603], [2.242, 8.666, 16.628], [5.554, 5.482, 16.404], [1.448, 9.448, 23.469], [3.454, 9.855, 17.88], [7.958, 9.451, 21.89], [1.996, 3.84, 16.446], [0.294, 4.2, 23.903], [9.368, 0.7, 22.372], [6.698, 9.453, 23.471], [2.373, 1.976, 17.706], [1.196, 10.328, 19.704], [1.444, 5.948, 23.473], [6.307, 8.874, 18.354], [9.341, 9.063, 16.128], [2.167, 7.763, 18.454], [4.725, 2.637, 18.34], [8.98, 2.323, 18.14], [10.206, 6.631, 10.922], [1.154, 10.412, 12.024], [4.127, 1.05, 16.81], [4.024, 1.777, 13.568], [7.353, 1.086, 14.475], [9.509, 10.499, 11.69], [0.658, 9.63, 13.752], [3.8, 0.244, 12.234], [8.201, 5.112, 17.731], [0.424, 2.664, 15.854], [0.001, 0.827, 18.567], [7.584, 2.606, 15.636], [5.415, 0.782, 14.885], [0.722, 10.264, 16.894], [9.2, 0.736, 20.246], [0.84, 0.857, 15.103], [1.832, 5.022, 14.825], [4.278, 6.685, 14.096], [9.444, 4.681, 14.821], [4.101, 7.882, 16.033], [0.315, 5.442, 13.52]]}, "structure_after_r2SCAN": {"cell_angstrom": [10.5, 10.5, 29.0], "elements": "O Si O O Si O O O O O O O Si Si O O Si Si O O Si O O O O O O Si Si O Si Si O Si Si Si O Si O O O Si Si O O O O O Si Si O O Si Si O O O O O O Si O O O O Si O O O O Si O O O O Hf O O Hf O O O O O O O Hf O O O O O O Hf O O O O Hf O O O Hf Hf O O Hf Hf O O O O O O O O Hf O Hf O Hf Hf O Hf O Hf O Hf O Hf Hf O Hf O O Hf O Hf Hf O O Hf O Hf O O O O Po Po Zr Zr O O O O O Zr O O O O Zr O Po O O Po", "tags": "111010100010011100000100100111111011000101011111000100100001010010110010122222112211112221212122112212111122211111121222122221212111212122211211111111111111111111111111", "positions_angstrom": [[2.124, 3.318, 10.019], [4.947, 4.697, 11.547], [0.438, 3.977, 12.162], [10.174, 3.996, 5.093], [9.086, 1.226, 10.601], [6.128, 1.006, 5.571], [6.08, 9.298, 12.175], [4.032, 7.667, 8.194], [0.287, 7.834, 7.409], [8.171, 8.088, 7.759], [4.311, 9.09, 10.294], [9.475, 1.37, 5.484], [5.433, 10.312, 6.465], [2.93, 4.549, 9.316], [6.071, 7.535, 14.202], [0.094, 1.858, 10.405], [9.619, 8.668, 8.159], [2.504, 10.096, 6.727], [2.319, 4.42, 5.472], [2.261, 8.677, 5.925], [0.765, 8.012, 5.865], [7.47, 7.027, 9.958], [1.303, 0.606, 6.354], [10.314, 9.224, 5.254], [8.234, 7.783, 12.267], [5.412, 8.695, 6.148], [7.575, 3.194, 5.395], [-0.004, 4.238, 18.965], [4.484, 9.37, 11.89], [8.219, 2.245, 11.516], [7.019, 8.44, 13.193], [1.396, 6.723, 10.692], [10.133, 4.204, 9.695], [4.936, 7.294, 6.89], [6.625, 2.503, 11.371], [0.626, 3.398, 10.677], [6.409, 2.52, 7.697], [6.594, 1.3, 8.759], [6.242, 6.45, 7.337], [6.417, 4.071, 11.215], [8.523, 5.543, 8.317], [8.814, 7.547, 10.759], [10.264, 0.127, 6.138], [8.15, 1.024, 9.276], [2.009, 6.345, 12.109], [9.24, 0.651, 14.97], [5.877, 1.703, 10.148], [4.109, 3.648, 12.467], [9.132, 2.937, 5.802], [0.816, 5.0, 5.725], [6.099, 10.469, 7.948], [1.92, 8.163, 10.105], [6.217, 2.586, 6.072], [9.75, 4.507, 8.191], [4.268, 4.9, 10.102], [9.269, 3.171, 7.406], [0.504, 5.069, 7.323], [4.152, 6.164, 6.014], [0.719, 6.55, 5.161], [5.203, 6.124, 12.208], [3.755, 4.588, 6.244], [3.671, 8.383, 12.876], [2.544, 9.824, 8.319], [3.454, 4.271, 7.808], [9.532, 8.676, 9.774], [7.463, 6.754, 8.33], [1.883, 5.781, 9.465], [0.754, 5.528, 19.509], [3.888, 0.28, 6.324], [4.923, 3.544, 5.746], [3.217, 8.64, 9.217], [9.679, 10.195, 7.601], [6.076, 1.908, 12.755], [2.438, 2.544, 21.53], [10.212, 2.536, 21.724], [3.842, 7.786, 22.02], [2.47, 0.788, 23.481], [7.722, 0.788, 23.481], [8.869, 3.869, 16.226], [3.553, 0.788, 19.882], [10.206, 6.033, 21.729], [7.716, 4.287, 23.496], [2.945, 5.107, 17.521], [1.647, 1.586, 12.951], [9.056, 4.288, 19.791], [3.606, 4.404, 19.848], [9.089, 4.283, 22.02], [2.466, 4.285, 23.49], [0.031, 0.781, 23.54], [0.742, 2.829, 19.28], [2.429, 6.03, 21.533], [5.811, 6.465, 18.417], [7.679, 6.031, 21.534], [7.602, 5.899, 19.231], [7.689, 2.547, 21.534], [10.213, 9.531, 21.721], [6.428, 0.855, 19.208], [2.692, 0.122, 15.157], [1.18, 2.536, 23.112], [7.719, 7.784, 23.485], [3.624, 7.765, 19.971], [5.277, 7.791, 23.55], [6.009, 7.499, 16.565], [2.816, 2.547, 19.345], [6.439, 4.092, 19.24], [3.257, 2.732, 15.167], [3.842, 4.287, 22.02], [6.431, 2.539, 23.117], [4.958, 9.535, 21.728], [7.905, 7.735, 16.18], [8.824, 9.941, 17.633], [0.347, 7.868, 15.519], [8.316, 7.744, 19.686], [0.134, 4.417, 17.342], [7.723, 9.491, 14.189], [0.027, 7.784, 23.545], [5.01, 4.663, 17.786], [5.282, 0.787, 23.542], [9.094, 7.782, 22.017], [5.275, 4.287, 23.549], [7.509, 9.619, 19.145], [3.848, 0.789, 22.016], [2.467, 7.784, 23.487], [6.426, 6.036, 23.12], [4.963, 2.54, 21.727], [7.533, 2.388, 19.416], [4.955, 6.039, 21.734], [2.636, 9.472, 19.415], [2.436, 9.534, 21.532], [2.539, 6.183, 19.295], [2.046, 8.661, 16.308], [5.328, 5.52, 16.02], [1.179, 9.531, 23.112], [3.267, 9.842, 17.565], [7.688, 9.534, 21.533], [1.862, 3.877, 16.214], [0.025, 4.283, 23.546], [9.099, 0.783, 22.015], [6.429, 9.536, 23.114], [2.103, 1.963, 17.407], [0.923, 10.383, 19.357], [1.175, 6.031, 23.116], [6.15, 9.009, 17.839], [9.254, 9.096, 15.777], [1.864, 7.83, 18.139], [4.418, 2.761, 17.969], [8.812, 2.422, 17.803], [10.228, 6.686, 10.94], [1.132, 10.426, 11.854], [3.965, 1.039, 16.597], [3.964, 1.865, 13.42], [7.264, 1.164, 14.341], [9.52, 10.503, 11.564], [0.635, 9.66, 13.574], [3.791, 0.313, 12.104], [8.083, 5.235, 17.415], [0.276, 2.793, 15.49], [-0.217, 0.896, 18.203], [7.392, 2.722, 15.419], [5.306, 0.819, 14.753], [0.563, 10.239, 16.538], [8.945, 0.807, 19.868], [0.764, 0.976, 14.838], [1.737, 5.18, 14.704], [4.144, 6.673, 13.927], [9.244, 4.825, 14.513], [3.881, 7.877, 15.728], [0.224, 5.655, 13.457]]}, "run_times": ["melt and quench of 2 cells with the learned potential PET-MAD, 64 runs (168 atoms): 2,238 to 5,325 s each on 4 vCPUs (AMD EPYC, Intel Xeon).", "r²SCAN relaxation, 127 runs (168 atoms): 553 to 5,381 s each on 16 vCPUs (AMD EPYC, Intel Xeon).", "HSE06 single point, 4 runs (168 atoms): 785 to 1,457 s each on 16 vCPUs (AMD EPYC, Intel Xeon)."]}